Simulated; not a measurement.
{"material": "amorphous SiO₂/largely crystalline HfO₂ with an oxide layer of 75% B and 25% Sm", "family": "dipole layers between amorphous silica and largely crystalline hafnia", "design": {"dopant": "Sm", "codopant": "B", "share": 75}, "added_cations_1e14_per_cm2": {"B": 5.44, "Sm": 1.81}, "method": "Learned potentials made this structure. NEP89 quenched the two films, and PET-MAD relaxed them, and then, with every mass set to 25 u, melted the middle of the stack at 5000 K, held it at 3200 K for 4.5 ps, cooled it to 1400 K in 9 ps and then to 100 K, and relaxed it. r²SCAN in our DFT code at 500 eV (PAW, Γ point, dipole correction) then relaxed it for up to 12 steps, towards 0.12 eV/Å. Atoms tagged 0 stayed where the potentials put them, and those tagged 2 moved as one body. The undoped stacks' and crystalline oxides' values were calculated beforehand in our DFT code, with the same PAW files. A threshold shift is the vacuum step of a blank, which is the same stack with a layer of HfO₂, less this stack's. The learned potential is poor for open 4f shells, so it melted Y in place of Sm, and only the DFT relaxation tells the two apart. There Sm is trivalent, with its 4f electrons held in the core, so their levels are left out of the gap.", "check_against_measurements": "This method missed its check: for six elements, differences between mean shifts were 0.32 V off, where 0.25 was allowed and predicting no change gives 0.44. That supports a large change's direction, and not its size. The other quantities are unchecked. No measured shift was compared for B. No measured shift was compared for Sm.", "limits": "There is no silicon channel, gate metal or fixed charge, and the layer was put at the interface by hand. The potentials have no explicit long-range electrostatics. PET-MAD's energies favour large dipoles more than r²SCAN's do, so it probably exaggerates differences between layers. The slab's free faces can set its gap. The melt's height is fixed by an assumed volume for each oxide, which the added thickness mostly repeats.", "note": "This is one small glass. Its step scatters from glass to glass by 0.6 to 1.2 V, depending on the layer, so only the mean of many is a prediction. A state's shares are as our DFT code divides it among the atoms, and another division would give other shares.", "caution": "Some of these results are doubtful; see the notes after them.", "zero_of_the_shifts": "The blank only adds HfO₂ to HfO₂, which should shift nothing, yet its vacuum step lies 0.26 ± 0.05 V from that of the stack with no layer, for an unknown cause. So the zero of these shifts is unsure by about that much, and those from the blank were mostly more negative than the measured ones. This layer's mean shift is negative from the blank and positive from the stack with no layer, so the calculation doesn't show which way it moves a threshold.", "threshold_shift_of_all_cells_V": {"mean": -0.208, "standard_error": 0.078, "cells": 127, "mean_from_the_stack_with_no_layer": 0.052}, "r2SCAN": {"vacuum_step_hafnia_less_silica_eV": -2.054, "slab_gap_eV": 3.713, "highest_filled_state_shares": {"Si": 0.02, "O": 0.95, "Hf": 0.0, "B": 0.02, "Sm": 0.02}, "lowest_empty_state_shares": {"Si": 0.0, "O": 0.4, "Hf": 0.6, "B": 0.0, "Sm": 0.0}, "threshold_shift_V": 0.806, "largest_force_left_eV_per_angstrom": 0.099, "dopants": {"B": {"effective_coordination_number": 2.98, "oxygen_bond_angstrom": 1.367, "share_of_its_oxygens_on_Si": 0.39, "share_of_its_oxygens_on_Hf": 0.56}, "Sm": {"effective_coordination_number": 4.18, "oxygen_bond_angstrom": 2.251, "share_of_its_oxygens_on_Si": 0.22, "share_of_its_oxygens_on_Hf": 0.67}}, "Si_O_Si_bridges": 42, "oxygens_on_one_Si": 12, "O_O_bonds": 0}, "structure_from_the_learned_potentials": {"cell_angstrom": [10.5, 10.5, 29.0], "elements": "Si O O O O O O Si O Si O O Si O Si Si O O O O O O O Si O Si Si Si O Si O O Si O Si O O O Si Si O O O O O O Si Si O O O O O O Si Si O O O O O Si Si O O O O Si O Si O Si Hf O O Hf O O Hf Hf Hf O O Hf O O Hf O O O O O O Hf Hf O O Hf O O O O O O O O Hf O O Hf O O Hf Hf O O Hf O O O O O O Hf O Hf O O O Hf O O O Hf Hf Hf Hf O O O O O Hf Hf B Sm O B O B O O O O O O O B Sm O B O B O", "tags": "11101010101011101001100101010110001111101001011000011100110100110100000121111222111222112121221211121112111222122122121122212111121221212121222211111111111111111111", "positions_angstrom": [[7.347, 3.954, 12.078], [2.318, 0.031, 11.387], [1.518, 4.13, 16.274], [4.388, 4.452, 6.267], [2.701, 7.922, 11.925], [7.135, 4.186, 6.2], [2.339, 2.6, 11.935], [8.097, 5.47, 6.576], [6.814, 2.452, 12.267], [2.338, 1.19, 6.012], [6.381, 1.244, 10.003], [5.652, 2.505, 7.645], [4.629, 7.676, 9.629], [5.181, 7.372, 11.174], [9.581, 2.773, 13.52], [0.326, 8.301, 8.637], [1.89, 9.289, 17.973], [5.387, 7.601, 8.245], [7.51, 8.94, 7.178], [7.781, 8.918, 13.876], [3.683, 5.45, 12.498], [2.685, 3.723, 7.98], [7.8, 0.941, 7.769], [0.911, 3.07, 11.291], [9.202, 10.196, 5.623], [6.168, 1.143, 11.606], [0.176, 9.542, 5.954], [4.94, 5.007, 13.489], [9.549, 5.746, 5.875], [3.192, 1.4, 11.271], [7.42, 6.642, 10.026], [5.148, 8.707, 5.983], [6.307, 1.23, 8.416], [0.181, 9.492, 7.568], [2.557, 9.076, 10.751], [6.296, 5.067, 12.585], [9.413, 8.174, 9.395], [3.446, 6.5, 9.846], [7.359, 5.202, 9.309], [5.132, 10.328, 6.239], [8.628, 4.02, 13.085], [1.743, 5.409, 6.039], [5.978, 4.854, 8.481], [0.666, 4.644, 11.42], [0.517, 6.892, 7.846], [3.447, 1.799, 9.705], [3.695, 6.687, 11.48], [0.481, 6.482, 6.272], [0.49, 7.967, 5.487], [2.345, 2.781, 5.554], [3.814, 0.568, 5.694], [3.895, 9.122, 9.812], [1.372, 8.665, 9.769], [10.264, 2.261, 12.139], [2.765, 4.144, 6.409], [6.256, 7.944, 6.914], [7.658, 4.127, 10.488], [4.439, 7.455, 19.766], [8.501, 5.274, 8.151], [4.599, 1.17, 11.985], [6.557, 0.323, 5.577], [7.849, 10.387, 6.507], [9.484, 7.415, 17.365], [4.825, 3.564, 14.134], [1.267, 0.123, 5.382], [0.987, 2.612, 9.716], [5.297, 0.058, 7.865], [2.272, 2.344, 8.725], [1.971, 1.234, 7.595], [5.749, 4.013, 7.091], [7.004, 6.656, 6.296], [8.69, 7.46, 10.636], [9.985, 2.207, 23.183], [1.915, 0.423, 19.987], [7.142, 4.01, 19.926], [0.718, 5.559, 19.49], [4.18, 1.916, 17.38], [3.588, 3.956, 23.609], [2.145, 7.454, 22.088], [4.736, 5.704, 23.176], [2.97, 3.727, 17.895], [7.035, 7.469, 19.904], [9.892, 0.371, 19.761], [9.984, 5.706, 23.191], [5.985, 5.705, 21.591], [6.027, 0.454, 23.557], [0.421, 2.171, 19.504], [8.76, 0.076, 16.167], [8.836, 7.457, 23.618], [1.781, 2.031, 18.019], [8.839, 0.463, 23.617], [4.576, 3.953, 19.276], [8.837, 3.955, 23.613], [4.734, 9.202, 23.181], [0.627, 9.291, 19.521], [0.735, 9.199, 21.606], [4.643, 0.599, 19.695], [8.472, 3.911, 18.121], [0.327, 7.269, 16.509], [0.778, 3.958, 23.556], [6.741, 5.035, 17.546], [2.289, 5.694, 18.158], [6.954, 2.323, 17.778], [3.263, 9.203, 21.794], [9.516, 6.157, 18.46], [9.417, 2.091, 18.1], [3.18, 7.577, 18.115], [8.515, 2.207, 21.794], [0.779, 0.456, 23.556], [7.401, 7.456, 22.084], [4.585, 4.353, 16.623], [3.587, 7.454, 23.608], [9.986, 9.206, 23.193], [5.874, 5.88, 19.513], [8.514, 9.208, 21.807], [3.259, 5.705, 21.792], [7.11, 9.004, 15.734], [0.742, 2.205, 21.6], [9.897, 3.97, 19.62], [6.881, 9.575, 17.793], [0.733, 5.709, 21.604], [3.266, 2.203, 21.799], [6.028, 3.961, 23.556], [5.781, 2.319, 19.441], [3.588, 0.452, 23.612], [5.772, 9.215, 19.442], [0.594, 6.117, 13.292], [7.173, 0.477, 19.922], [9.685, 6.457, 11.395], [7.402, 0.457, 22.089], [1.892, 3.852, 19.867], [8.513, 5.707, 21.803], [6.027, 7.451, 23.552], [8.45, 0.3, 18.27], [7.398, 3.958, 22.084], [3.174, 0.412, 18.331], [4.734, 2.204, 23.188], [4.984, 6.44, 17.656], [5.988, 2.211, 21.606], [0.243, 3.269, 14.536], [0.778, 7.457, 23.566], [5.988, 9.2, 21.599], [2.15, 3.954, 22.083], [2.151, 0.453, 22.085], [8.138, 0.837, 15.202], [1.486, 6.167, 15.175], [6.762, 0.687, 15.21], [0.257, 3.756, 15.823], [6.783, 10.36, 12.3], [4.484, 7.33, 15.292], [1.586, 7.461, 19.872], [4.91, 6.221, 14.585], [5.285, 8.401, 15.398], [9.609, 4.104, 16.466], [8.128, 8.624, 11.556], [8.76, 1.623, 14.29], [8.157, 7.489, 16.48], [5.446, 5.266, 17.117], [5.552, 2.439, 15.78], [9.545, 8.818, 18.308], [0.145, 5.754, 12.088], [3.242, 7.317, 15.925], [7.566, 9.276, 12.599], [4.343, 9.276, 17.96]]}, "structure_after_r2SCAN": {"cell_angstrom": [10.5, 10.5, 29.0], "elements": "Si O O O O O O Si O Si O O Si O Si Si O O O O O O O Si O Si Si Si O Si O O Si O Si O O O Si Si O O O O O O Si Si O O O O O O Si Si O O O O O Si Si O O O O Si O Si O Si Hf O O Hf O O Hf Hf Hf O O Hf O O Hf O O O O O O Hf Hf O O Hf O O O O O O O O Hf O O Hf O O Hf Hf O O Hf O O O O O O Hf O Hf O O O Hf O O O Hf Hf Hf Hf O O O O O Hf Hf B Sm O B O B O O O O O O O B Sm O B O B O", "tags": "11101010101011101001100101010110001111101001011000011100110100110100000121111222111222112121221211121112111222122122121122212111121221212121222211111111111111111111", "positions_angstrom": [[7.326, 3.987, 12.063], [2.316, 0.051, 11.402], [1.402, 4.167, 16.378], [4.388, 4.452, 6.267], [2.691, 7.936, 11.911], [7.135, 4.186, 6.2], [2.345, 2.623, 11.933], [8.097, 5.47, 6.576], [6.808, 2.48, 12.285], [2.338, 1.19, 6.012], [6.392, 1.274, 10.004], [5.652, 2.505, 7.645], [4.592, 7.685, 9.599], [5.137, 7.346, 11.135], [9.606, 2.884, 13.497], [0.326, 8.301, 8.637], [1.912, 9.36, 17.916], [5.387, 7.601, 8.245], [7.51, 8.94, 7.178], [7.92, 9.004, 13.83], [3.616, 5.428, 12.411], [2.685, 3.723, 7.98], [7.8, 0.941, 7.769], [0.929, 3.104, 11.267], [9.202, 10.196, 5.623], [6.172, 1.169, 11.601], [0.176, 9.542, 5.954], [4.875, 5.042, 13.411], [9.549, 5.746, 5.875], [3.193, 1.417, 11.269], [7.369, 6.669, 9.977], [5.148, 8.707, 5.983], [6.307, 1.23, 8.416], [0.181, 9.492, 7.568], [2.544, 9.101, 10.748], [6.254, 5.091, 12.553], [9.396, 8.193, 9.359], [3.387, 6.526, 9.79], [7.352, 5.214, 9.297], [5.132, 10.328, 6.239], [8.601, 4.089, 13.072], [1.743, 5.409, 6.039], [5.978, 4.854, 8.481], [0.702, 4.681, 11.376], [0.517, 6.892, 7.846], [3.448, 1.805, 9.706], [3.64, 6.687, 11.419], [0.481, 6.482, 6.272], [0.49, 7.967, 5.487], [2.345, 2.781, 5.554], [3.814, 0.568, 5.694], [3.875, 9.139, 9.8], [1.35, 8.678, 9.785], [10.268, 2.334, 12.127], [2.765, 4.144, 6.409], [6.256, 7.944, 6.914], [7.65, 4.149, 10.484], [4.434, 7.497, 19.668], [8.501, 5.274, 8.151], [4.603, 1.182, 11.983], [6.557, 0.323, 5.577], [7.849, 10.387, 6.507], [9.535, 7.441, 17.266], [4.741, 3.622, 14.094], [1.267, 0.123, 5.382], [0.988, 2.614, 9.709], [5.297, 0.058, 7.865], [2.272, 2.344, 8.725], [1.971, 1.234, 7.595], [5.749, 4.013, 7.091], [7.004, 6.656, 6.296], [8.653, 7.469, 10.576], [9.955, 2.253, 23.106], [1.906, 0.469, 19.928], [7.135, 4.045, 19.853], [0.724, 5.618, 19.404], [4.321, 2.018, 17.532], [3.557, 4.002, 23.533], [2.114, 7.5, 22.011], [4.705, 5.75, 23.099], [2.974, 3.798, 17.89], [7.034, 7.504, 19.838], [9.898, 0.412, 19.68], [9.953, 5.752, 23.115], [5.955, 5.751, 21.514], [5.997, 0.5, 23.48], [0.435, 2.21, 19.418], [8.85, 0.102, 16.123], [8.805, 7.503, 23.542], [1.84, 2.061, 17.963], [8.808, 0.509, 23.541], [4.587, 4.055, 19.259], [8.806, 4.001, 23.536], [4.704, 9.248, 23.105], [0.628, 9.329, 19.439], [0.704, 9.245, 21.53], [4.639, 0.608, 19.706], [8.463, 3.933, 18.078], [0.404, 7.291, 16.446], [0.748, 4.004, 23.479], [6.698, 5.011, 17.44], [2.345, 5.763, 18.123], [7.011, 2.319, 17.749], [3.232, 9.249, 21.717], [9.538, 6.186, 18.363], [9.46, 2.138, 18.019], [3.191, 7.656, 17.996], [8.484, 2.253, 21.717], [0.748, 0.502, 23.479], [7.37, 7.502, 22.008], [4.493, 4.453, 16.572], [3.556, 7.5, 23.532], [9.955, 9.252, 23.116], [5.848, 5.921, 19.432], [8.483, 9.254, 21.73], [3.229, 5.751, 21.716], [7.175, 9.033, 15.653], [0.711, 2.251, 21.524], [9.916, 4.013, 19.539], [6.915, 9.601, 17.71], [0.703, 5.755, 21.528], [3.235, 2.249, 21.723], [5.998, 4.007, 23.48], [5.75, 2.351, 19.354], [3.557, 0.498, 23.536], [5.796, 9.247, 19.358], [0.565, 6.253, 13.157], [7.17, 0.512, 19.845], [9.616, 6.398, 11.277], [7.371, 0.503, 22.013], [1.89, 3.901, 19.799], [8.482, 5.753, 21.726], [5.996, 7.497, 23.475], [8.466, 0.352, 18.202], [7.368, 4.004, 22.008], [3.204, 0.464, 18.324], [4.703, 2.25, 23.112], [5.042, 6.547, 17.546], [5.957, 2.257, 21.529], [0.275, 3.481, 14.471], [0.747, 7.503, 23.489], [5.958, 9.246, 21.522], [2.119, 4.0, 22.007], [2.12, 0.499, 22.009], [8.229, 0.878, 15.172], [1.578, 6.146, 15.022], [6.854, 0.709, 15.158], [0.184, 3.838, 15.808], [6.807, 10.388, 12.277], [4.488, 7.42, 15.194], [1.554, 7.509, 19.81], [4.777, 6.271, 14.483], [5.368, 8.429, 15.245], [9.484, 4.131, 16.363], [8.109, 8.627, 11.511], [8.856, 1.728, 14.324], [8.21, 7.51, 16.377], [5.415, 5.332, 17.034], [5.611, 2.494, 15.741], [9.572, 8.836, 18.223], [0.125, 5.798, 11.983], [3.272, 7.481, 15.866], [7.62, 9.32, 12.557], [4.375, 9.348, 17.887]]}, "notes_on_the_results": {"known_limit": "Where our DFT code holds a lanthanide's 4f shell in the core, it uses pslibrary's PAW files with an added f projector. That projector was set by agreement with VASP, so a repeat in VASP isn't wholly independent. "}, "run_times": ["melt and quench of 2 cells with the learned potential PET-MAD, 64 runs (164 atoms): 2,184 to 7,458 s each on 4 vCPUs (AMD EPYC, Intel Xeon).", "r²SCAN relaxation in our DFT code, 128 runs (164 atoms): 127 to 865 s each on 16 vCPUs (AMD EPYC, Intel Xeon).", "HSE06 single point in our DFT code, 4 runs (164 atoms): 640 to 742 s each on 16 vCPUs (AMD EPYC, Intel Xeon)."]}